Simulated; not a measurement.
{"formula": "Cs4MoF7", "space_group": "C2/m", "property": "altermagnetism and spin splitting", "method": {"name": "r²SCAN+U (U = 2.7 eV on Mo)", "program": "dft", "known_error": "Its classing of a given order agreed with a second analysis for all 137 antiferromagnets in our tests, so it is as sure as the calculated order and structure."}, "notes": ["The remaining notes are on the crystal's structure and ground state.", "The gap in r²SCAN+U may be too narrow, but a U on Mo or W can also open a gap in a crystal that is really a metal.", "r²SCAN+U can choose the wrong magnetic order, or give one to a crystal that really has none."], "values": {"is_altermagnet": false, "largest_spin_moment_within_a_sphere_μB": 1.72}, "structure": {"cell": {"a": 15.963, "b": 4.234, "c": 10.618, "beta": 121.39}, "sites": [["Cs", "4i", 0.2523, 0, 0.8193], ["Cs", "4i", 0.4638, 0, 0.6652], ["Mo", "2a", 0, 0, 0], ["F", "2b", 0, 0.5, 0], ["F", "4i", 0.0968, 0, 0.9268], ["F", "4i", 0.1143, 0, 0.2148], ["F", "4i", 0.3695, 0, 0.3563]], "relaxed_in": "r²SCAN+U (U = 2.7 eV on Mo)", "starting_structure": "a calculated one from the Alexandria database"}, "ground_state": {"method": "r²SCAN+U", "program": "dft", "energy_above_hull_meV_per_atom": 41, "magnetic_order": "antiferromagnetic"}, "notes_on_the_results": {"notes": ["In the calculated order, spins are opposed in all of the Mo–Mo pairs at 4.23 Å. The real crystal's pattern can be another.", "It isn't an altermagnet, since a translation takes one spin's atoms to the other's, which makes the two spins' bands the same at every k-point. None of the orders that were searched is one."]}}